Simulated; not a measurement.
{"formula": "Mg2Pd2Au", "space_group": "Cmc2_1", "property": "optical response and colour of a metal", "method": {"name": "r²SCAN", "program": "dft", "known_error": "In our tests on 21 metals, its reflectance near 633 nm missed the measured one by 4 percentage points in the median, but by 19 to 28 in copper, TiN and AuAl₂, and in an earlier test by 38 in VN."}, "notes": ["The spectrum is that of independent particles, without local fields or spin–orbit coupling. The free electrons' damping isn't calculated, but taken as 0.1 eV. The transitions between bands are smeared by 0.1 eV, and their lifetimes, which would smooth peaks and dips, are left out.", "A reflectance is a flat surface's at normal incidence, and the colour is that of its mirror reflection in daylight. They and ε are means over polarisations. The film is free-standing and has that mean ε, and the sunlight is AM1.5G. The sphere is far smaller than the wavelength, and a value for a range is a mean over photon energy.", "r²SCAN puts the filled d bands of Au too high, so any transitions from them begin too low, in a true metal by some tenths of an eV.", "The lowest plasmon is taken as the first energy at which ε₁ rises through zero with an ε₂ under 2, or under 5 if that zero is sharp."], "values": {"unscreened_plasma_energy_of_free_electrons_eV": 5.04, "least_unscreened_plasma_energy_over_polarisations_eV": 4.23, "polarisation_of_plasmon_and_onset": "along a", "lowest_plasmon_eV": null, "interband_onset_eV": null, "reflectance_percent": {"450 nm": 55, "550 nm": 58, "633 nm": 68, "650 nm": 69}, "permittivity_at_633_nm": {"ε1": -11, "ε2": 12}, "interband_ε2": {"0.5 eV": 112, "0.75 eV": 67, "1 eV": 38, "1.25 eV": 22, "1.5 eV": 17, "2 eV": 11, "3 eV": 8.7, "5 eV": 4.0}, "plasmonic_quality_−ε1/ε2_at_633_nm": 0.9, "colour_CIELAB": {"L*": 82, "a*": 5, "b*": 5, "C*": 7}, "sunlight_absorbed_by_an_opaque_piece_percent": 30, "daylight_through_a_10_nm_film_percent": 36, "width_of_hyperbolic_range_eV": 0.0, "absorption_of_a_small_sphere_in_water_um2_per_um3": {"400 to 700 nm": 24, "700 to 1350 nm": 3.8}, "mean_interband_ε2_from_800_to_2500_nm": 44}, "structure": {"cell": {"a": 4.269, "b": 13.875, "c": 5.501}, "sites": [["Mg", "4a", 0, 0.0832, 0], ["Mg", "4a", 0, 0.2968, 0.2034], ["Pd", "4a", 0, 0.3137, 0.6907], ["Pd", "4a", 0, 0.4895, 0.266], ["Au", "4a", 0, 0.1144, 0.491]], "relaxed_in": "r²SCAN", "starting_structure": "a calculated one from the Alexandria database"}, "ground_state": {"method": "r²SCAN", "program": "dft", "energy_above_hull_meV_per_atom": 58, "magnetic_order": "none"}, "notes_on_the_results": {"notes": ["The free electrons' plasma energy is 5.04 eV (5.7 along a, 5.1 along b and 4.2 along c). The plasmon is given for light polarised along a, where the crystal conducts best. That polarisation's ε₁ first rises through zero at 7.25 eV, but with an ε₂ of 2.6 that is too damped to count as a plasmon. With such a loss a zero counts only if its width is under a fifth of its energy, and this one's width is more than that energy. That polarisation has no plasmon up to 24 eV.", "For light polarised along a, the ε₂ of the transitions between bands is already over 1 at 0.3 eV, the lowest energy that is looked at, so no onset is given.", "At 633 nm, depending on the polarisation, it reflects 72% along a, 63% along b and 68% along c, a contrast of 9 points.", "The absorption of a small sphere of it in water has no strong, clear peak between 0.5 and 5 eV, but rises to 103 μm² per μm³ by 5 eV. The sphere's plasmon needs ε₁ near −3.5 and a small ε₂.", "From 7.26 eV to 8 eV, the highest that is looked at, ε₁ is negative for one polarisation and positive for another. But to count as hyperbolic it has to be larger in size than ε₂ in both, and no such range is 0.05 eV wide. Within that stretch it comes nearest at 7.72 eV, where ε is 0.23 + 2.5i along a, −0.14 + 2.8i along b and −0.08 + 2.9i along c."]}, "run_times": {"this_property": ["r²SCAN single point with independent-particle optics (10 atoms, 420 k-points, 210-point k-mesh for the optics, 145 bands, k·p interpolation between the k-points): 3.0 min on 4 vCPUs (Intel Xeon)."]}}